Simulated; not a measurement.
{"formula": "CuAuGa2O4", "space_group": "P-6m2", "property": "phonon spectrum", "method": {"name": "harmonic phonons by finite displacements in r²SCAN", "program": "The DFT code for the forces and phonopy 4.13 for the interpolation, with our own scripts for the force constants and sums", "known_error": "In our tests of r²SCAN on insulators without moments, the highest optical frequency at Γ, without any longitudinal shift, was typically 1.3% from the measured one (91 crystals) and the entropy at 298 K 1.2% (62), with nine in ten within about 6 and 4%, but one soft polar mode was 30% too low."}, "notes": ["The force constants are from frozen waves at 8 distinct wavevectors, on a superlattice that is at least 11 Å across.", "The LO–TO splitting is from Born charges and ε∞ found by perturbation theory with r²SCAN.", "The optical frequencies at Γ are without the shift of the longitudinal modes.", "The sums over the modes are given whether or not the crystal survives to each temperature, and leave out anharmonicity and thermal expansion.", "An instability between the calculated wavevectors could be missed, as could a weak one to a uniform strain.", "The Debye temperature is that of a Debye spectrum with the same mean frequency, and can lie far from the usual one, which rests on the sound waves.", "The dispersion's lines are in the reciprocal axes of the conventional cell, and run from Γ up to the wave that doubles the primitive cell. A point with * is interpolated, which is least sure for the lowest branches, and can make a real mode imaginary. At ζ = 0 the longitudinal modes have their shift for that direction.", "The values leave out spin–orbit coupling.", "The remaining notes are on the crystal's structure and ground state.", "r²SCAN binds monovalent Cu in oxides too weakly against divalent Cu and the metal, by about 0.1 eV for each Cu atom in our test against measurement. So it makes Cu₂O unstable against CuO and Cu, though the real one is stable.", "r²SCAN puts Cu's and Ag's filled d levels too high, so such a compound's gap is typically 0.8 to 1.5 eV too narrow, and can close."], "values": {"has_imaginary_modes": false, "highest_frequency_cm-1": 757, "optical_frequencies_at_gamma_cm-1": [50, 50, 74, 74, 124, 124, 186, 222, 324, 360, 360, 373, 373, 382, 382, 394, 394, 574, 671, 717, 743], "highest_longitudinal_frequency_at_gamma_cm-1": 757, "frequencies_at_zone_boundary_cm-1": {"A": [25, 25, 30, 30, 86, 86, 93, 120, 120, 121, 255, 321, 360, 360, 372, 372, 383, 383, 393, 393, 672, 701, 719, 757], "M": [76, 84, 104, 116, 122, 159, 164, 185, 188, 224, 342, 350, 357, 373, 451, 457, 467, 468, 504, 504, 594, 614, 645, 677], "L": [76, 83, 103, 120, 120, 157, 165, 186, 186, 224, 350, 355, 355, 359, 448, 459, 461, 480, 495, 514, 590, 613, 649, 676]}, "dispersion_cm-1": {"(ζ, 0, 0)": {"ζ = 0": [0, 0, 0, 50, 50, 74, 74, 124, 124, 186, 222, 324, 360, 360, 373, 373, 382, 391, 394, 505, 574, 671, 717, 743], "ζ = 1/8*": [31, 43, 65, 82, 86, 93, 123, 131, 156, 189, 217, 311, 350, 375, 385, 393, 407, 412, 435, 514, 576, 621, 700, 732], "ζ = 1/4": [63, 70, 90, 97, 97, 137, 154, 163, 198, 238, 247, 288, 344, 371, 422, 427, 433, 440, 494, 518, 582, 588, 677, 712], "ζ = 3/8*": [73, 88, 101, 103, 114, 163, 173, 176, 179, 237, 320, 328, 342, 372, 444, 449, 458, 460, 506, 510, 588, 606, 656, 689], "ζ = 1/2": [76, 84, 104, 116, 122, 159, 164, 185, 188, 224, 342, 350, 357, 373, 451, 457, 467, 468, 504, 504, 594, 614, 645, 677]}, "(ζ, ζ, 0)": {"ζ = 0": [0, 0, 0, 50, 50, 74, 74, 124, 124, 186, 222, 324, 360, 360, 373, 373, 382, 391, 394, 505, 574, 671, 717, 743], "ζ = 1/6*": [70, 79, 91, 98, 101, 158, 171, 171, 201, 246, 260, 284, 373, 398, 399, 419, 441, 447, 509, 530, 574, 591, 669, 704], "ζ = 1/4": [85, 90, 99, 109, 111, 156, 165, 214, 239, 247, 308, 317, 403, 415, 424, 439, 461, 461, 523, 535, 581, 607, 645, 678], "ζ = 1/3*": [89, 93, 104, 105, 118, 151, 157, 209, 288, 291, 292, 303, 419, 424, 437, 455, 461, 461, 528, 541, 584, 612, 636, 667], "ζ = 1/2": [76, 84, 104, 116, 122, 159, 164, 185, 188, 224, 342, 350, 357, 373, 451, 457, 467, 468, 504, 504, 594, 614, 645, 677]}, "(0, 0, ζ)": {"ζ = 0": [0, 0, 0, 50, 50, 74, 74, 124, 124, 186, 222, 327, 360, 360, 373, 373, 382, 382, 394, 394, 671, 703, 717, 757], "ζ = 1/8*": [7, 7, 27, 48, 48, 76, 76, 124, 124, 176, 230, 326, 360, 360, 373, 373, 382, 382, 394, 394, 671, 703, 717, 757], "ζ = 1/4*": [13, 13, 42, 42, 53, 81, 81, 122, 122, 157, 242, 324, 360, 360, 372, 372, 383, 383, 393, 393, 671, 702, 718, 757], "ζ = 3/8*": [20, 20, 35, 35, 78, 85, 85, 121, 121, 135, 251, 322, 360, 360, 372, 372, 383, 383, 393, 393, 672, 701, 719, 757], "ζ = 1/2": [25, 25, 30, 30, 86, 86, 93, 120, 120, 121, 255, 321, 360, 360, 372, 372, 383, 383, 393, 393, 672, 701, 719, 757]}}, "density_of_states": {"bin_width_cm-1": 40, "percent_of_modes": [0, 5, 16, 6, 7, 6, 3, 4, 5, 6, 8, 9, 5, 3, 5, 3, 4, 3, 0]}, "mean_frequency_cm-1": 336, "mean_frequency_by_element_cm-1": {"Cu": 165, "Au": 106, "Ga": 235, "O": 486}, "debye_temperature_of_the_mean_frequency_K": 644, "widest_gap_cm-1": 23, "branch_groups": [{"branches": 20, "range_cm-1": [0, 541], "kinetic_energy_percent": {"O": 41, "Ga": 30, "Au": 15, "Cu": 14}}, {"branches": 4, "range_cm-1": [564, 757], "kinetic_energy_percent": {"O": 95}}], "zero_point_energy_meV_per_atom": 62.4, "vibrational_free_energy_meV_per_atom": {"50 K": 62, "100 K": 60, "200 K": 49, "298 K": 31, "600 K": -63, "1000 K": -242}, "vibrational_entropy_J_per_K_mol_atoms": {"50 K": 1.9, "100 K": 6.2, "200 K": 14.6, "298 K": 21.6, "600 K": 36.8, "1000 K": 49.0}, "isochoric_heat_capacity_J_per_K_mol_atoms": {"50 K": 4.0, "100 K": 8.7, "200 K": 15.7, "298 K": 19.5, "600 K": 23.3, "1000 K": 24.3}, "isochoric_specific_heat_at_298_K_J_per_g_K": 0.336, "mean_on_site_force_constant_N_per_m": {"Cu": 168, "Au": 178, "Ga": 272, "O": 239}, "rms_displacement_along_one_axis_at_298_K_Å": {"Cu": 0.099, "Au": 0.073, "Ga": 0.064, "O": 0.069}, "rms_displacement_along_one_axis_at_0_K_Å": {"Cu": 0.047, "Au": 0.031, "Ga": 0.036, "O": 0.05}, "rms_displacement_by_axis_at_298_K_Å": {"Cu": {"c": 0.059, "perpendicular to c": 0.114}, "Au": {"c": 0.061, "perpendicular to c": 0.078}, "Ga": {"c": 0.072, "perpendicular to c": 0.06}, "O": {"c": 0.065, "perpendicular to c": 0.071}}}, "structure": {"cell": {"a": 2.986, "c": 11.879}, "sites": [["Cu", "1a", 0, 0, 0], ["Au", "1d", "1/3", "2/3", 0.5], ["Ga", "2i", "2/3", "1/3", 0.2402], ["O", "2g", 0, 0, 0.1556], ["O", "2h", "1/3", "2/3", 0.3236]], "relaxed_in": "r²SCAN", "starting_structure": "a calculated one from the Open Quantum Materials Database"}, "ground_state": {"method": "r²SCAN", "program": "dft", "energy_above_hull_meV_per_atom": 77, "magnetic_order": "none"}, "notes_on_the_results": {"notes": ["The zone's boundary is listed only where a wave doubles the cell. The softest mode there has 59% of its kinetic energy on Au, 28% on Ga and 13% on O, and moves the atoms mostly perpendicular to c. Au moves furthest."]}, "run_times": {"this_property": ["r²SCAN single point (8 atoms, 768 k-points): 12 s on 4 vCPUs (AMD EPYC).", "r²SCAN single point, 59 runs: from 13 s (8 atoms, 768 k-points) to 2.2 min (32 atoms, 192 k-points) on 16 vCPUs, summing to 47 min.", "r²SCAN DFPT permittivity and Born charges with their ground state (8 atoms, 243 k-points, further k-points of its own for the field's response): 24 s on 4 vCPUs (AMD EPYC).", "phonopy, phonon spectrum and thermal properties from given force constants (8 atoms): 3 s on 4 vCPUs (AMD EPYC).", "phonopy, phonon density of states from given force constants (8 atoms): 2 s on 4 vCPUs (AMD EPYC).", "phonopy, phonon dispersion from given force constants (8 atoms): 2 s on 4 vCPUs (AMD EPYC).", "Together these used 13 vCPU-hours."]}}